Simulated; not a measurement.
{"formula": "BiFe(AsO4)2", "space_group": "I-4m2", "property": "Bader charges", "method": {"name": "r²SCAN+U (U = 2.5 eV on Fe), with Bader's analysis of the density", "program": "our DFT code", "known_error": "In our tests on over 100 crystals, our DFT code's and VASP's mean charges of an element differed by 0.01 e in the median, and by about 0.3 e at most, in perchlorates, where our DFT code's match a calculation with all the electrons."}, "notes": ["A Bader charge is not an oxidation state: in a salt it's usually smaller, and in an alloy it also counts how the atoms share the space.", "Our own script averages the atoms' charges, and gives any maximum of the density on a bond between two like atoms of a non-metal or metalloid to those atoms.", "The values leave out spin–orbit coupling.", "The remaining notes are on the crystal's structure and ground state.", "In our tests on oxides, the gap in r²SCAN with a U missed measured ones by 0.5 eV on average, and was about as often too wide as too narrow.", "r²SCAN+U can choose the wrong magnetic order, or give one to a crystal that really has none."], "values": {"mean_charges_e": {"Bi": 2.16, "Fe": 2.04, "As": 2.8, "O": -1.22}, "mean_basin_volumes_Å3": {"Bi": 15.0, "Fe": 8.5, "As": 7.9, "O": 14.1}}, "structure": {"cell": {"a": 7.011, "c": 6.182}, "sites": [["Bi", "2a", 0, 0, 0], ["Fe", "2c", 0, 0.5, 0.25], ["As", "2b", 0, 0, 0.5], ["As", "2d", 0, 0.5, 0.75], ["O", "8i", 0.1908, 0, 0.6696], ["O", "8i", 0.3272, 0, 0.0596]], "relaxed_in": "r²SCAN+U (U = 2.5 eV on Fe)", "starting_structure": "a calculated one from the Alexandria database"}, "ground_state": {"method": "r²SCAN+U", "program": "our DFT code", "energy_above_hull_meV_per_atom": 133, "magnetic_order": "antiferromagnetic"}, "run_times": {"this_property": ["Our DFT code, r²SCAN+U single point with Bader charges (24 atoms, 128 k-points, spin-polarised): 60 s on 16 vCPUs (AMD EPYC)."]}}